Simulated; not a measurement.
{"formula": "HfS2", "space_group": "R-3m", "property": "infrared spectrum", "method": {"name": "r²SCAN+rVV10, from the harmonic vibrations at Γ and the Born charges, with the response to a field in r²SCAN", "program": "dft", "known_error": "In our tests of r²SCAN on 200 measured infrared and Raman lines of 41 crystals, half of the frequencies were within 1.6% and nine in ten within 7%, soft ones worst, but no intensity was compared with a measurement."}, "notes": ["By symmetry, the optical modes are A1g + Eg, seen in Raman spectra alone; and A2u + Eu, seen in infrared spectra alone.", "The lines are at their harmonic, transverse frequencies. Stability away from Γ wasn't calculated. Intensities are areas, averaged over directions and for a mole of the formula as it's written. A relative one has the largest as 100, and is null where symmetry forbids the line. Brackets give the direction of the field that is absorbed. Only the main shares of the kinetic energy are given.", "The values leave out spin–orbit coupling.", "The remaining notes are on the crystal's structure and ground state.", "The gap in r²SCAN+rVV10 is typically 20 to 30% too narrow, by our tests."], "caution": "The crystal's structure or ground state is in some doubt; see the notes after the results.", "structure": {"cell": {"a": 3.633, "c": 18.021}, "sites": [["Hf", "3a", 0, 0, 0], ["S", "6c", 0, 0, 0.2536]], "relaxed_in": "r²SCAN+rVV10", "starting_structure": "a calculated one from the Alexandria database"}, "values": {"infrared_active_lines": 2, "strongest_line_cm-1": 156, "its_intensity_km_per_mol": 1770, "total_intensity_km_per_mol": 1846, "highest_polar_longitudinal_frequency_cm-1": 328, "lines": [{"frequency_cm-1": 156, "symmetry": "Eu (⊥ c)", "relative_intensity": 100, "raman_active": false, "kinetic_energy": "S 74%, Hf 26%"}, {"frequency_cm-1": 263, "symmetry": "Eg", "relative_intensity": null, "raman_active": true, "kinetic_energy": "S 100%"}, {"frequency_cm-1": 308, "symmetry": "A2u (∥ c)", "relative_intensity": 4, "raman_active": false, "kinetic_energy": "S 74%, Hf 26%"}, {"frequency_cm-1": 334, "symmetry": "A1g", "relative_intensity": null, "raman_active": true, "kinetic_energy": "S 100%"}]}, "ground_state": {"method": "r²SCAN+rVV10", "program": "dft", "energy_above_hull_meV_per_atom": 7, "magnetic_order": "none"}, "notes_on_the_results": {"notes": ["The Born charges, as means over directions and each element's atoms, are 5.00 for Hf and −2.50 for S.", "The remaining notes are on the crystal's structure and ground state.", "The crystal lies 7 meV per atom above another structure of this formula, in space group P-3m1."]}, "run_times": {"this_property": ["r²SCAN+rVV10 finite-difference Γ-point phonons with their ground state (3 atoms, 242 k-points): 16 s on 4 vCPUs (AMD EPYC).", "r²SCAN DFPT permittivity and Born charges with their ground state (3 atoms, 242 k-points, further k-points of its own for the field's response): 16 s on 4 vCPUs (AMD EPYC).", "Together these used 2.1 vCPU-minutes."]}}